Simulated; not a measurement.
{"material": "amorphous Sc₀.₅Ti₀.₅O₁.₂₇N₀.₃₂ on monolayer WS₂", "family": "amorphous insulators on monolayer channels", "design": {"channel": "WS2", "host": "Ti", "guest": "Sc", "share": 0.5, "nitrogen": 0.2}, "what": "one periodic stack of amorphous Sc₀.₅Ti₀.₅O₁.₂₇N₀.₃₂ and monolayer WS₂, with two interfaces", "formula": "Sc23Ti23W12H8N15O62S24", "method": "A stack is periodic, with one perfect trigonal prismatic sheet of 12 formula units between the two faces of a film of the insulator. The film was melted and quenched alone by the learned potential PET-MAD, with every mass set to 25 u, and four hydrogens on each face, which extra anions balance (two H₂O in an oxide). Restraints kept it within 21 Å, the anions apart, and each hydrogen on an anion near its face. That potential, with D3's dispersion, laid the sheet on the film and set the stack's height. Then r²SCAN+rVV10 relaxed its atoms for up to about eight steps at Γ, and r²SCAN at one other k-point lined up the sheet and the film's middle by the potentials at their atoms. The insulator's edges are medians over 6 cells of the glass alone, which PET-MAD quenched and r²SCAN relaxed. They are from PBE0 with 1/ε∞ of exact exchange, in one snapshot of PET-MAD's zero-point and 300 K vibrations. The sheet is cut from the 2H crystal, as r²SCAN+rVV10 relaxes that. Its edges are the free sheet's in HSE06, each moved as spin–orbit coupling moves r²SCAN's. The code is our DFT code, but for the crystal, the spin–orbit shifts and the glass's ε∞, which are VASP's.", "check_against_measurements": {"summary": "This method failed its check, against 20 barriers for holes by photoemission on MoS₂ and WS₂ of one or more layers. A change of insulator was 1.31 eV off (root mean square), where 0.5 was allowed and predicting no change gives 1.28. The values were 1.0 eV off, and the worst, one each of TiO₂ and ZnO, 2.5 eV. Three changes of channel on silica were 0.95 eV off, against 0.57. Six conduction edges by internal photoemission were from 0.4 eV too low to 1.4 eV too high. These figures are from before hydrogen was tethered to the anions in the melt. The channel's gap, which the barrier for electrons subtracts, is unchecked, as are the density, the permittivity and the bonds.", "properties": {}}, "caveats": ["The barriers rest on the dipoles of the film's faces, which the potential and the assumed amount of hydrogen set, and the standard errors leave that out. The potential feels no long-range field, and nothing keeps a film unpolarised. So a stack's barriers are for the film's middle, between faces whose own can differ by 2 eV. An insulator that is grown on a sheet may meet it quite differently, and its screening of the sheet's gap isn't included.", "A stack has a gap if r²SCAN gives it over 0.3 eV at its one k-point. The others are averaged in, and the mean is unsound if they are the majority.", "By our own rule, a cell is partly crystallised if its cations' strongest Bragg peak is over half a perfect crystal's. Glassy ones have 0.15 to 0.4 of it, and some lie between.", "The hybrid's gaps of these glasses can miss those of real films by about 2 eV either way. Silica's is 9.9 eV against a measured 8.9 (Afanas'ev and Stesmans, 2000).", "The quick quench leaves defects in some films, such as molecules of water, or silicon with under four anions."], "this_stack": {"electron_barrier_ev": 0.67, "hole_barrier_ev": 1.244, "r2scan_gap_at_one_k_point_ev": 2.185}, "mean_of_all_stacks": {"electron_barrier_ev": 0.72, "hole_barrier_ev": 1.196, "percent_with_a_gap": 100.0}, "partly_crystallised": false, "strongest_bragg_peak_of_the_cations": 0.289, "closest_pair_across_without_hydrogen": {"atoms": "S–O", "angstrom": 2.76}, "hydrogens_on_no_anion": 0, "oxygens_with_two_or_more_hydrogens": 0, "quench_ps": 14.1, "structure_from_learned_potential": {"lattice_angstrom": [[10.97, 0.0, 0.0], [-5.485, 9.5, 0.0], [0.0, 0.0, 24.308]], "sites_fractional": [["W", 0.1601, 0.7029, 0.0688], ["S", 0.827, 0.3699, 0.005], ["S", 0.8268, 0.3699, 0.1336], ["W", 0.327, 0.0365, 0.069], ["S", 0.9934, 0.703, 0.0048], ["S", 0.9945, 0.7039, 0.1332], ["W", 0.1595, 0.2039, 0.0689], ["S", 0.8264, 0.8691, 0.0046], ["S", 0.8269, 0.8695, 0.1336], ["W", 0.3269, 0.5358, 0.0691], ["S", 0.9928, 0.2032, 0.0046], ["S", 0.993, 0.2029, 0.1334], ["W", 0.4931, 0.8686, 0.069], ["S", 0.1602, 0.536, 0.005], ["S", 0.1606, 0.5369, 0.1333], ["W", 0.4932, 0.3686, 0.0692], ["S", 0.1596, 0.0369, 0.0049], ["S", 0.1584, 0.0365, 0.132], ["W", 0.6597, 0.7023, 0.0692], ["S", 0.327, 0.3696, 0.0048], ["S", 0.3268, 0.3692, 0.1334], ["W", 0.8268, 0.0362, 0.0692], ["S", 0.4931, 0.7023, 0.0048], ["S", 0.493, 0.7026, 0.1334], ["W", 0.66, 0.2031, 0.0693], ["S", 0.327, 0.8706, 0.0056], ["S", 0.3268, 0.8689, 0.1327], ["W", 0.8271, 0.5362, 0.0692], ["S", 0.4933, 0.2023, 0.0047], ["S", 0.4927, 0.202, 0.1334], ["W", 0.9926, 0.8689, 0.0688], ["S", 0.6604, 0.5357, 0.0052], ["S", 0.6603, 0.5359, 0.1334], ["W", 0.9931, 0.3692, 0.0692], ["S", 0.6595, 0.0361, 0.0055], ["S", 0.659, 0.0356, 0.1333], ["O", 0.1832, 0.9069, 0.8985], ["Ti", 0.7802, 0.1572, 0.8075], ["Sc", 0.4624, 0.4961, 0.3354], ["O", 0.9602, 0.1959, 0.8002], ["O", 0.8512, 0.0087, 0.6755], ["O", 0.6521, 0.3807, 0.6835], ["O", 0.76, 0.6139, 0.6046], ["O", 0.3074, 0.3558, 0.7767], ["N", 0.4226, 0.805, 0.5026], ["O", 0.0351, 0.7619, 0.811], ["Ti", 0.0624, 0.4448, 0.5356], ["O", 0.6736, 0.1627, 0.7475], ["Sc", 0.5205, 0.9845, 0.4479], ["O", 0.39, 0.1535, 0.3376], ["O", 0.6404, 0.3349, 0.4236], ["Sc", 0.6529, 0.8302, 0.8259], ["Ti", 0.8178, 0.4262, 0.4484], ["O", 0.3082, 0.0003, 0.2301], ["O", 0.8673, 0.3475, 0.5154], ["Sc", 0.048, 0.9275, 0.8507], ["Sc", 0.9442, 0.03, 0.7505], ["Sc", 0.4915, 0.196, 0.6608], ["O", 0.7335, 0.9409, 0.3301], ["N", 0.3219, 0.7345, 0.608], ["Ti", 0.0845, 0.9289, 0.438], ["Ti", 0.0966, 0.3715, 0.4004], ["O", 0.9394, 0.8388, 0.7169], ["Sc", 0.2843, 0.3015, 0.4647], ["N", 0.6964, 0.7779, 0.4963], ["Ti", 0.2592, 0.2142, 0.7311], ["Sc", 0.1425, 0.3911, 0.7571], ["Sc", 0.668, 0.0167, 0.6893], ["O", 0.1699, 0.8489, 0.3927], ["Ti", 0.4255, 0.113, 0.5355], ["O", 0.4114, 0.878, 0.3053], ["O", 0.2938, 0.3761, 0.3854], ["Ti", 0.528, 0.8256, 0.3275], ["Ti", 0.2527, 0.7699, 0.5412], ["N", 0.7539, 0.0268, 0.4438], ["Ti", 0.6096, 0.5088, 0.6493], ["N", 0.6436, 0.6274, 0.4013], ["O", 0.7864, 0.5519, 0.4991], ["Ti", 0.9267, 0.6722, 0.5535], ["Sc", 0.4604, 0.6799, 0.6546], ["O", 0.0803, 0.8127, 0.5036], ["Sc", 0.9744, 0.1983, 0.6371], ["N", 0.661, 0.6531, 0.7009], ["Sc", 0.6319, 0.9018, 0.5442], ["Sc", 0.9287, 0.1275, 0.4934], ["O", 0.1233, 0.7074, 0.2974], ["O", 0.4859, 0.6623, 0.2978], ["O", 0.3146, 0.2126, 0.5356], ["O", 0.8463, 0.3531, 0.8136], ["O", 0.1037, 0.0025, 0.302], ["O", 0.8301, 0.7124, 0.3024], ["O", 0.1509, 0.5772, 0.7999], ["O", 0.9131, 0.8812, 0.4019], ["Sc", 0.8135, 0.8153, 0.6458], ["Sc", 0.8006, 0.1441, 0.3652], ["O", 0.3131, 0.0424, 0.6999], ["O", 0.5087, 0.7907, 0.4047], ["Sc", 0.9046, 0.9085, 0.318], ["Sc", 0.2675, 0.9446, 0.3046], ["O", 0.5851, 0.0718, 0.5255], ["Ti", 0.3586, 0.6408, 0.4574], ["N", 0.1081, 0.3245, 0.475], ["Ti", 0.7207, 0.8475, 0.425], ["O", 0.0065, 0.4294, 0.7087], ["O", 0.9057, 0.331, 0.4084], ["Sc", 0.8036, 0.3606, 0.7199], ["Sc", 0.1536, 0.8828, 0.743], ["Ti", 0.1972, 0.7708, 0.8663], ["O", 0.2877, 0.5688, 0.7075], ["O", 0.1398, 0.0479, 0.7845], ["N", 0.6795, 0.0247, 0.8711], ["O", 0.5634, 0.2657, 0.5813], ["O", 0.2959, 0.8573, 0.7975], ["O", 0.6134, 0.4294, 0.3247], ["O", 0.1908, 0.1092, 0.4173], ["O", 0.6424, 0.6309, 0.8154], ["N", 0.0323, 0.5964, 0.5772], ["O", 0.3318, 0.746, 0.9009], ["O", 0.5912, 0.0893, 0.3768], ["Ti", 0.6245, 0.5903, 0.4781], ["Ti", 0.122, 0.9995, 0.5624], ["O", 0.3244, 0.3458, 0.2808], ["O", 0.4522, 0.7185, 0.8054], ["O", 0.8567, 0.8648, 0.8178], ["N", 0.4259, 0.5195, 0.4842], ["Ti", 0.7631, 0.589, 0.3574], ["O", 0.8277, 0.0932, 0.564], ["O", 0.0203, 0.5994, 0.8855], ["Sc", 0.1308, 0.5659, 0.6506], ["O", 0.1845, 0.6019, 0.4949], ["Ti", 0.5727, 0.2412, 0.3529], ["O", 0.3842, 0.0529, 0.4663], ["O", 0.03, 0.0151, 0.5005], ["N", 0.1258, 0.3957, 0.5974], ["O", 0.1065, 0.1275, 0.6029], ["Ti", 0.33, 0.7251, 0.7607], ["O", 0.7277, 0.2543, 0.3068], ["O", 0.1848, 0.7541, 0.6946], ["O", 0.4621, 0.8427, 0.7051], ["Ti", 0.1019, 0.6627, 0.3734], ["O", 0.3846, 0.3023, 0.6663], ["N", 0.2879, 0.9594, 0.5791], ["O", 0.9796, 0.8448, 0.5969], ["O", 0.5326, 0.0407, 0.6381], ["Sc", 0.2872, 0.3323, 0.5998], ["O", 0.6371, 0.8349, 0.6194], ["Ti", 0.972, 0.5464, 0.8171], ["O", 0.7259, 0.9729, 0.7675], ["O", 0.0179, 0.2053, 0.3522], ["N", 0.909, 0.5724, 0.3954], ["Ti", 0.3439, 0.8891, 0.6497], ["O", 0.8014, 0.2287, 0.6512], ["N", 0.2018, 0.5727, 0.3922], ["N", 0.1059, 0.2176, 0.7065], ["O", 0.4664, 0.5254, 0.6117], ["Sc", 0.7256, 0.2218, 0.575], ["Sc", 0.205, 0.1905, 0.3379], ["Ti", 0.7945, 0.6899, 0.7599], ["O", 0.8405, 0.5526, 0.7598], ["H", 0.2491, 0.0272, 0.2106], ["H", 0.3472, 0.3346, 0.2435], ["H", 0.1763, 0.6765, 0.2755], ["H", 0.7741, 0.3306, 0.2811], ["H", 0.5513, 0.5552, 0.8036], ["H", 0.7237, 0.0544, 0.9094], ["H", 0.3544, 0.683, 0.8815], ["H", 0.5783, 0.0044, 0.8764]]}, "structure_after_r2scan": {"lattice_angstrom": [[10.97, 0.0, 0.0], [-5.485, 9.5, 0.0], [0.0, 0.0, 24.308]], "sites_fractional": [["W", 0.1754, 0.7408, 0.0685], ["S", 0.8409, 0.4071, 0.0049], ["S", 0.8416, 0.4075, 0.1343], ["W", 0.3416, 0.0732, 0.0691], ["S", 0.0068, 0.7396, 0.0046], ["S", 0.0094, 0.7413, 0.1337], ["W", 0.1744, 0.2415, 0.0687], ["S", 0.8413, 0.907, 0.0042], ["S", 0.8416, 0.907, 0.1336], ["W", 0.3417, 0.574, 0.0689], ["S", 0.0075, 0.2411, 0.0043], ["S", 0.0082, 0.2406, 0.1338], ["W", 0.5079, 0.9062, 0.0686], ["S", 0.1742, 0.5727, 0.0046], ["S", 0.1753, 0.5746, 0.1336], ["W", 0.508, 0.4069, 0.0692], ["S", 0.1748, 0.0745, 0.0045], ["S", 0.174, 0.0747, 0.1324], ["W", 0.6746, 0.74, 0.0692], ["S", 0.3419, 0.4076, 0.0043], ["S", 0.3412, 0.4073, 0.1335], ["W", 0.8419, 0.0742, 0.0692], ["S", 0.5088, 0.74, 0.0042], ["S", 0.508, 0.7403, 0.1336], ["W", 0.6746, 0.2411, 0.0698], ["S", 0.3425, 0.9083, 0.0044], ["S", 0.3423, 0.9058, 0.133], ["W", 0.8414, 0.5739, 0.0695], ["S", 0.5084, 0.2403, 0.0048], ["S", 0.5068, 0.2398, 0.1341], ["W", 0.0078, 0.9067, 0.0688], ["S", 0.6749, 0.5734, 0.0046], ["S", 0.6743, 0.5736, 0.134], ["W", 0.0077, 0.4072, 0.0693], ["S", 0.6751, 0.0753, 0.0053], ["S", 0.6743, 0.0729, 0.1338], ["O", 0.1798, 0.9103, 0.8991], ["Ti", 0.7706, 0.1422, 0.8051], ["Sc", 0.4584, 0.4859, 0.3369], ["O", 0.9517, 0.1845, 0.7952], ["O", 0.8473, 0.0006, 0.6754], ["O", 0.6583, 0.3774, 0.6843], ["O", 0.7479, 0.604, 0.6023], ["O", 0.2995, 0.342, 0.7787], ["N", 0.4191, 0.7998, 0.5012], ["O", 0.0306, 0.7547, 0.8147], ["Ti", 0.0613, 0.4324, 0.5334], ["O", 0.6637, 0.1519, 0.7461], ["Sc", 0.5163, 0.9815, 0.4481], ["O", 0.3854, 0.1408, 0.3385], ["O", 0.6385, 0.3222, 0.4222], ["Sc", 0.6474, 0.8157, 0.8248], ["Ti", 0.8157, 0.4166, 0.4468], ["O", 0.2976, 0.0088, 0.2299], ["O", 0.8659, 0.3363, 0.5128], ["Sc", 0.0411, 0.9223, 0.8508], ["Sc", 0.94, 0.0178, 0.749], ["Sc", 0.5012, 0.1849, 0.6662], ["O", 0.7288, 0.9287, 0.3313], ["N", 0.3139, 0.7224, 0.6071], ["Ti", 0.0804, 0.919, 0.4376], ["Ti", 0.093, 0.3609, 0.3994], ["O", 0.9369, 0.8281, 0.7163], ["Sc", 0.2783, 0.2907, 0.4666], ["N", 0.691, 0.77, 0.496], ["Ti", 0.259, 0.2015, 0.7335], ["Sc", 0.1386, 0.3759, 0.7558], ["Sc", 0.6586, 0.9978, 0.6876], ["O", 0.1688, 0.8414, 0.3918], ["Ti", 0.4193, 0.1044, 0.5382], ["O", 0.4075, 0.8695, 0.3021], ["O", 0.287, 0.3648, 0.386], ["Ti", 0.5234, 0.817, 0.3266], ["Ti", 0.25, 0.7613, 0.5404], ["N", 0.7486, 0.0184, 0.4439], ["Ti", 0.6053, 0.4966, 0.6494], ["N", 0.6434, 0.619, 0.4009], ["O", 0.7808, 0.539, 0.498], ["Ti", 0.921, 0.6608, 0.552], ["Sc", 0.4482, 0.6668, 0.6522], ["O", 0.0737, 0.7986, 0.5025], ["Sc", 0.9661, 0.1972, 0.6403], ["N", 0.6616, 0.6424, 0.7018], ["Sc", 0.6268, 0.8936, 0.5443], ["Sc", 0.923, 0.117, 0.4943], ["O", 0.1193, 0.698, 0.2962], ["O", 0.4817, 0.6521, 0.299], ["O", 0.3076, 0.2024, 0.5397], ["O", 0.8418, 0.3407, 0.8136], ["O", 0.1, 0.9907, 0.3038], ["O", 0.827, 0.7041, 0.3017], ["O", 0.1343, 0.5553, 0.7946], ["O", 0.91, 0.874, 0.4018], ["Sc", 0.8094, 0.8046, 0.6453], ["Sc", 0.7969, 0.1352, 0.3636], ["O", 0.31, 0.0237, 0.7006], ["O", 0.5051, 0.783, 0.4038], ["Sc", 0.9008, 0.8996, 0.3181], ["Sc", 0.2636, 0.9351, 0.3036], ["O", 0.5795, 0.0646, 0.5259], ["Ti", 0.3581, 0.6345, 0.4564], ["N", 0.1023, 0.3136, 0.4742], ["Ti", 0.7166, 0.8408, 0.4239], ["O", 0.9999, 0.3927, 0.7005], ["O", 0.9034, 0.3215, 0.4065], ["Sc", 0.8054, 0.3509, 0.7205], ["Sc", 0.147, 0.8665, 0.7438], ["Ti", 0.1951, 0.7727, 0.8688], ["O", 0.2808, 0.5545, 0.7068], ["O", 0.1347, 0.0362, 0.7839], ["N", 0.6786, 0.0098, 0.8707], ["O", 0.5583, 0.2532, 0.5851], ["O", 0.2873, 0.8403, 0.7972], ["O", 0.6067, 0.4177, 0.3244], ["O", 0.1884, 0.1007, 0.4184], ["O", 0.6456, 0.6203, 0.817], ["N", 0.0212, 0.581, 0.577], ["O", 0.3402, 0.76, 0.9012], ["O", 0.5872, 0.0781, 0.3753], ["Ti", 0.6221, 0.5829, 0.4777], ["Ti", 0.1136, 0.9893, 0.5629], ["O", 0.3255, 0.3325, 0.2818], ["O", 0.4431, 0.7026, 0.8075], ["O", 0.8531, 0.8587, 0.8156], ["N", 0.4234, 0.5107, 0.4818], ["Ti", 0.7597, 0.5787, 0.3557], ["O", 0.8193, 0.0832, 0.5642], ["O", 0.0299, 0.5963, 0.8879], ["Sc", 0.1233, 0.5541, 0.649], ["O", 0.1863, 0.5933, 0.4963], ["Ti", 0.5694, 0.231, 0.3515], ["O", 0.3816, 0.051, 0.468], ["O", 0.0253, 0.0044, 0.5001], ["N", 0.1208, 0.3828, 0.5956], ["O", 0.0901, 0.112, 0.6028], ["Ti", 0.3236, 0.7095, 0.7605], ["O", 0.7269, 0.2446, 0.3055], ["O", 0.1733, 0.7373, 0.6942], ["O", 0.4531, 0.8258, 0.7056], ["Ti", 0.0993, 0.655, 0.3726], ["O", 0.388, 0.2855, 0.6706], ["N", 0.2785, 0.9455, 0.5794], ["O", 0.973, 0.831, 0.5963], ["O", 0.5196, 0.0208, 0.638], ["Sc", 0.2756, 0.31, 0.6077], ["O", 0.6307, 0.825, 0.6204], ["Ti", 0.9687, 0.5352, 0.82], ["O", 0.7166, 0.9602, 0.7665], ["O", 0.0142, 0.194, 0.3516], ["N", 0.9063, 0.5641, 0.3941], ["Ti", 0.332, 0.8791, 0.6493], ["O", 0.7824, 0.2109, 0.6504], ["N", 0.1986, 0.5648, 0.393], ["N", 0.1115, 0.2066, 0.7034], ["O", 0.4543, 0.5062, 0.6145], ["Sc", 0.7238, 0.2159, 0.5727], ["Sc", 0.2021, 0.1792, 0.3389], ["Ti", 0.7939, 0.6783, 0.7593], ["O", 0.8506, 0.5466, 0.7589], ["H", 0.2304, 0.0372, 0.2199], ["H", 0.3647, 0.3092, 0.2508], ["H", 0.1727, 0.6674, 0.2744], ["H", 0.7749, 0.3224, 0.2805], ["H", 0.5537, 0.5419, 0.8076], ["H", 0.7337, 0.0429, 0.9066], ["H", 0.3711, 0.7073, 0.8784], ["H", 0.579, 0.9879, 0.8808]]}, "definitions": "The barrier for holes is the channel's valence edge less the insulator's, and that for electrons is the insulator's conduction edge less the channel's. By our own rule, the glass's valence edge passes over one filled level for every 20 anions, which in oxides usually puts it 0.2 to 0.7 eV under the highest, and with nitrogen can put it further. Its conduction edge passes over up to as many empty levels that are spread over fewer than ten atoms.", "run_times": ["r²SCAN and HSE06 on the channel in our DFT code, 2 runs (3 to 12 atoms): 22 to 28 s each on 16 vCPUs (AMD EPYC, Intel Xeon).", "melt, quench and vibrations of the glass with PET-MAD, 6 runs (109 atoms): 969 to 2,517 s each on 4 vCPUs (AMD EPYC, Intel Xeon).", "r²SCAN relaxation of the glass in our DFT code, 6 runs (109 atoms): 212 to 484 s each on 16 vCPUs (AMD EPYC).", "levels of the glass in our DFT code, once with HSE06 and twice with dielectric-dependent PBE0, 6 runs (109 atoms): 294 to 658 s each on 16 vCPUs (AMD EPYC, Intel Xeon).", "melt and quench of the film with PET-MAD, 16 runs (131 atoms): 797 to 1,098 s each on 4 vCPUs (Intel Xeon).", "relaxation of the sheet on the film with PET-MAD and D3, 16 runs (167 atoms): 340 to 648 s each on 4 vCPUs (AMD EPYC, Intel Xeon).", "r²SCAN+rVV10 relaxation of the stack in our DFT code, 16 runs (167 atoms): 54 to 185 s each on 16 vCPUs (AMD EPYC, Intel Xeon)."]}